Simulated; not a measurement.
{"formula": "SrAg2AsS4", "space_group": "I222", "property": "Bader charges", "method": {"name": "r²SCAN, with Bader's analysis of the density", "program": "our DFT code", "known_error": "In our tests on over 100 crystals, our DFT code's and VASP's mean charges of an element differed by 0.01 e in the median, and by about 0.3 e at most, in perchlorates, where our DFT code's match a calculation with all the electrons."}, "notes": ["A Bader charge is not an oxidation state: in a salt it's usually smaller, and in an alloy it also counts how the atoms share the space.", "Our own script averages the atoms' charges, and gives any maximum of the density on a bond between two like atoms of a non-metal or metalloid to those atoms.", "Electrons between the atoms, as in an electride, count as an atom's unless the density has a maximum there."], "caution": "The crystal's structure or ground state is in some doubt; see the notes after the results.", "structure": {"cell": {"a": 6.804, "b": 7.041, "c": 7.74}, "sites": [["Ag", "4i", 0, 0, 0.304], ["Sr", "2b", 0.5, 0, 0], ["As", "2d", 0, 0.5, 0], ["S", "8k", 0.196, 0.3066, 0.1734]], "relaxed_in": "r²SCAN", "starting_structure": "a calculated one from the Alexandria database"}, "values": {"mean_charges_e": {"Ag": 0.39, "Sr": 1.6, "As": 0.94, "S": -0.83}, "mean_basin_volumes_Å3": {"Ag": 21.0, "Sr": 19.8, "As": 16.4, "S": 26.8}}, "ground_state": {"method": "r²SCAN", "program": "our DFT code", "energy_above_hull_meV_per_atom": 105, "magnetic_order": "ferromagnetic", "kind_of_order_is_decided_in_this_method": false}, "notes_on_the_results": {"notes": ["The remaining notes are on the crystal's structure and ground state.", "The magnetic order is undecided, since a rougher run with opposed spins, which are slight within the atomic spheres, ended near or below parallel spins and wasn't followed up. DFT often gives a metal weak moments that the real one lacks, so this one's may not be real."]}, "run_times": {"this_property": ["Our DFT code, r²SCAN single point with Bader charges (8 atoms, 500 k-points, spin-polarised): 45 s on 16 vCPUs (Intel Xeon)."]}}